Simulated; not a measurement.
{"formula": "Nd4FeOS6", "space_group": "P6_3mc", "property": "electric field gradients and quadrupole couplings", "method": {"name": "r²SCAN", "program": "our DFT code", "known_error": "In our tests on 74 crystals, none a known magnet or with a U, 83 quadrupole couplings lay typically 10% from the measured ones, but small ones can be far off, and in four salts with nearly degenerate d orbitals Fe's Mössbauer splittings were mostly 1.6 to 3 times too large."}, "notes": ["The gradients are for atoms at rest. Vzz is the tensor's principal value of largest size. A coupling is the size of eQVzz/h, for the isotope's tabulated quadrupole moment Q (Stone, IAEA, INDC(NDS)-0833, 2021). A site's number counts its element's sites in the structure's order.", "Any hyperfine field from the 4f moments of Nd is left out.", "The remaining notes are on the crystal's structure and ground state.", "Nd is calculated as trivalent, with its 4f electrons held in the core, so their moment and levels are left out. Its PAW file is pslibrary's, regenerated with an added f projector that was set by agreement with VASP.", "r²SCAN can choose the wrong magnetic order, or give one to a crystal that really has none."], "caution": "The crystal's structure or ground state is in some doubt; see the notes after the results.", "structure": {"cell": {"a": 9.341, "c": 6.719}, "sites": [["Nd", "2b", "1/3", "2/3", 0], ["Nd", "6c", 0.1976, 0.8024, 0.4689], ["Fe", "2a", 0, 0, 0.292], ["O", "2b", "1/3", "2/3", 0.3448], ["S", "6c", 0.1215, 0.8785, 0.0727], ["S", "6c", 0.4691, 0.5309, 0.7478]], "relaxed_in": "r²SCAN", "starting_structure": "a calculated one from the Materials Project"}, "values": {"sites": {"Nd1": {"Vzz_1e21_V_per_m2": null}, "Nd2": {"Vzz_1e21_V_per_m2": null}, "Fe": {"Vzz_1e21_V_per_m2": 15.1, "asymmetry": 0.01}, "O": {"Vzz_1e21_V_per_m2": 0.96, "asymmetry": 0.1, "Vzz_axis": "towards a neighbouring Nd", "isotope": "17O", "quadrupole_coupling_size_MHz": 0.596, "highest_NQR_line_MHz": 0.178}, "S1": {"Vzz_1e21_V_per_m2": -4.56, "asymmetry": 0.4, "isotope": "33S", "quadrupole_coupling_size_MHz": 7.65, "highest_NQR_line_MHz": 3.92}, "S2": {"Vzz_1e21_V_per_m2": -1.95, "asymmetry": 0.51, "isotope": "33S", "quadrupole_coupling_size_MHz": 3.26, "highest_NQR_line_MHz": 1.7}}}, "ground_state": {"method": "r²SCAN", "program": "our DFT code", "energy_above_hull_meV_per_atom": 37, "magnetic_order_without_4f_moments": "ferromagnetic", "kind_of_order_is_decided_in_this_method": false}, "notes_on_the_results": {"notes": ["In 10²¹ V/m², Vzz comes out as −23.9 (asymmetry 0.01) at Nd1 and −15.3 (asymmetry 0.23) at Nd2. That isn't given as a value, since the 4f electrons are frozen as a round shell, which leaves out their own gradient.", "Among the atoms of O, Vzz lies along 2 different directions.", "By Löwdin's projections, O's p orbital along the axis of Vzz holds 1.64 electrons, and the two across it 1.66 each on average. These counts move charge from anions to cations, so they compare only between sites with like neighbours, and to about 0.03 electron. In our tests an imbalance of under 0.2 electron followed the gradient poorly.", "The gradients are those of the magnetic state, whose order, uneven filling of the orbitals or slight distortion can give a site a gradient or an asymmetry that the structure's symmetry forbids. Where it makes a site's atoms differ, the largest is given. Vzz runs from −15.3 to −14.6 at Nd2, from −13.2 to +15.1 at Fe, from −4.56 to −3.99 at S1 and from −1.95 to +1.79 at S2. An NQR line leaves out the hyperfine field of that order, which would split it.", "The remaining notes are on the crystal's structure and ground state.", "The magnetic order is undecided, since an order that lay near or below parallel spins in rougher runs has no final run on this structure.", "A distortion to a lower symmetry strains the crystal by up to 0.8% and shifts atoms by up to 0.09 Å, which is averaged out in the structure that is given.", "Without a U, the gap in r²SCAN of a compound with moments on an open d shell can be several times too narrow."]}, "run_times": {"this_property": ["Our DFT code, r²SCAN single point with electric field gradients (48 atoms, 48 k-points, spin-polarised): 3.7 min on 16 vCPUs (AMD EPYC).", "Our DFT code, r²SCAN single point (48 atoms, 48 k-points, spin-polarised): 6.2 min on 16 vCPUs (AMD EPYC).", "Together these used 2.7 vCPU-hours."]}}